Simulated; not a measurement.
{"formula": "AgPbPuO5", "space_group": "C2/c", "property": "magnetic ground state among collinear orders", "method": {"name": "r²SCAN", "program": "dft", "known_error": "On compounds of Ce, Yb and the actinides in our tests, it told rightly whether a magnet has a net moment or is an antiferromagnet in 29 of 41, and gave moments to 30 of 43 that have no magnetic order."}, "notes": ["The moments are spins alone, and a site's is that within a sphere whose radius is about 0.4 of its atom's shortest bond.", "A label such as O2 counts that element's sites, in the structure's order.", "The values with spin–orbit coupling rest on a further run, with no atom moved and the spins started along c. All the others leave it out. A small change in an actinide's spin doesn't show that the coupling matters little.", "A partly filled 5f shell has several states in r²SCAN, and a calculation can end in one that is up to 0.1 eV per atom above the lowest, with another gap and another ranking of the magnetic orders.", "The moments on plutonium are the spins alone, without the orbital moment, which opposes the spin and is usually as large or larger. The real moments on plutonium, and their order, may be quite different, or they may vanish.", "r²SCAN puts the filled 5f levels of plutonium too high and the empty ones too low, so the real gap may be much wider than r²SCAN's, as it was by 1.5 to 2 eV in our tests of three dioxides.", "With spin–orbit coupling a gap in r²SCAN is usually too narrow, so it needn't be nearer the real one than the gap without."], "caution": "Some of these results are doubtful; see the notes after them.", "structure": {"cell": {"a": 7.672, "b": 9.823, "c": 7.788, "beta": 113.35}, "sites": [["Ag", "4e", 0, 0.0067, 0.25], ["Pb", "4e", 0, 0.4553, 0.25], ["Pu", "4c", 0.25, 0.25, 0], ["O", "4e", 0, 0.6963, 0.25], ["O", "8f", 0.0973, 0.1984, 0.1171], ["O", "8f", 0.2175, 0.4514, 0.0664]], "relaxed_in": "r²SCAN", "starting_structure": "a calculated one from the Alexandria database"}, "values": {"magnetic_order": "antiferromagnetic", "kind_of_order_is_decided_in_this_method": true, "net_moment_μB_per_formula_unit": 0.0, "site_moments_μB": {"Pu": [1.05, -1.05], "O2": [0.05, -0.05], "O3": [0.07, -0.07]}, "with_spin_orbit": {"sizes_of_spin_moments_μB": {"Pu": 0.97}}, "without_it_on_the_same_k_points": {"sizes_of_spin_moments_μB": {"Pu": 1.05}}, "list_of_orders": [{"order": "the ground state's order (spins opposed in all of the Pu–Pu pairs at 4.25 Å, none at 6.23 Å and all at 6.27 Å)", "energy_meV_per_magnetic_atom": -1.3}, {"order": "spins opposed in all of the Pu–Pu pairs at 4.25 Å, all at 6.23 Å and none at 6.27 Å", "energy_meV_per_magnetic_atom": -1.2}, {"order": "spins opposed in all of the Pu–Pu pairs at 4.25 Å, half at 6.23 Å and half at 6.27 Å", "energy_meV_per_magnetic_atom": -1.2}, {"order": "spins opposed in half of the Pu–Pu pairs at 4.25 Å, all at 6.23 Å and half at 6.27 Å", "energy_meV_per_magnetic_atom": -1.0}, {"order": "parallel spins", "energy_meV_per_magnetic_atom": 0}]}, "ground_state": {"method": "r²SCAN", "program": "dft", "energy_above_hull_meV_per_atom": 67}, "notes_on_the_results": {"notes": ["By their coarse meshes of k-points, the list's energies can be several meV off.", "Spins are opposed in all of the Pu–Pu pairs at 4.25 Å. The spins form alternating (001) layers, 3.6 Å apart. The pairs that O bridges at over 140° are Pu–O–Pu at 4.25 Å (152°), all opposed.", "This is the lowest state found from nine collinear starts. The list's distances and energies, per Pu, are from rougher runs with fewer k-points, on the structure relaxed from parallel spins. With the full k-points, and relaxed only where that promised a gain, this state lies 1.3 meV per Pu below parallel spins. Relaxing this order promised next to no gain, so its structure is the one to which the parallel start relaxed. The list leaves out further states, from −0.7 up."]}}